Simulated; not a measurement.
{"formula": "YMnB4", "space_group": "Pbam", "property": "relaxed structure and formation energy", "method": {"name": "r²SCAN", "program": "dft", "known_error": "On magnetic metals in our tests, it missed measured formation enthalpies by 0.08 eV per atom and volumes by 2% on average."}, "notes": ["A learned potential took the relaxation's first steps, and DFT finished it. No distortion of lower symmetry was looked for, except any that an order of spins or orbitals brings, so the crystal may be unstable against one.", "The hull is built from a list of measured and predicted phases of these elements, in the same method. Most of those were relaxed by a learned potential and then loosely by DFT, which in a few left the potential's cell as it was.", "In our tests the cohesive energies of 22 transition metals missed by 0.4 eV per atom on average, and a compound carries its elements' errors in proportion.", "The states at the Fermi level are averaged over about 0.1 eV.", "A label such as B1 counts that element's sites, in the structure's order.", "r²SCAN can give a metal moments that are too large, or that the real one lacks, and can choose the wrong order."], "values": {"formation_energy_eV_per_atom": -0.656, "energy_above_hull_meV_per_atom": 0, "cohesive_energy_eV_per_atom": 6.01, "band_gap_eV": 0.0, "states_at_fermi_level_per_eV_per_atom": 0.26, "unenhanced_sommerfeld_coefficient_mJ_per_K2_per_mol_of_atoms": 0.61, "density_g_per_cm3": 5.33, "volume_Å3_per_atom": 9.72, "magnetic_order": "antiferromagnetic", "kind_of_order_is_decided_in_this_method": true, "net_moment_μB_per_formula_unit": 0.0, "dimensions_of_bonding": 3, "is_polar": false, "nearest_neighbours_Å": {"B–B": 1.71, "Mn–B": 2.24, "Y–B": 2.6}, "neighbours": {"Y": "14 B at 2.60 to 2.73 Å, 4 Mn (2 at 3.03, 1 at 3.08 and 1 at 3.10 Å) and 2 Y at 3.41 Å", "Mn": "10 B at 2.24 to 2.29 Å, 1 Mn at 2.54 Å and 4 Y (2 at 3.03, 1 at 3.08 and 1 at 3.10 Å)", "B1": "3 B (1 at 1.74 and 2 at 1.83 Å), 2 Mn at 2.28 Å and 4 Y (2 at 2.65 and 2 at 2.73 Å)", "B2": "3 B (1 at 1.71 and 2 at 1.74 Å), 4 Mn at 2.29 Å and 2 Y at 2.60 Å", "B3": "3 B (1 at 1.74, 1 at 1.80 and 1 at 1.82 Å), 2 Mn at 2.27 Å and 4 Y (2 at 2.69 and 2 at 2.71 Å)", "B4": "3 B (1 at 1.82 and 2 at 1.83 Å), 2 Mn at 2.24 Å and 4 Y (2 at 2.68 and 2 at 2.71 Å)"}, "lowest_mixture_of_other_formulas": [{"formula": "Y2B5", "space_group": "P2_1/c", "share_of_atoms": 0.389, "formation_energy_eV_per_atom": -0.668, "structure_is_by_analogy": true}, {"formula": "MnB", "space_group": "Pnma", "share_of_atoms": 0.333, "formation_energy_eV_per_atom": -0.468, "structure_is_from": "the Materials Project"}, {"formula": "YB4", "space_group": "P4/mbm", "share_of_atoms": 0.278, "formation_energy_eV_per_atom": -0.66, "structure_is_from": "the Materials Project"}], "energy_above_that_mixture_meV_per_atom": -57}, "structure": {"cell": {"a": 5.943, "b": 11.518, "c": 3.406}, "sites": [["Y", "4g", 0.1269, 0.1508, 0], ["Mn", "4g", 0.1328, 0.4138, 0], ["B", "4h", 0.0234, 0.6909, 0.5], ["B", "4h", 0.1123, 0.5466, 0.5], ["B", "4h", 0.1375, 0.9678, 0.5], ["B", "4h", 0.2158, 0.815, 0.5]], "relaxed_in": "r²SCAN", "before_relaxation": {"source": "a calculated one from the Materials Project", "space_group": "Pbam", "cell": {"a": 5.947, "b": 11.511, "c": 3.393}, "sites": [["Y", "4g", 0.1266, 0.1503, 0], ["Mn", "4g", 0.1314, 0.4137, 0], ["B", "4h", 0.024, 0.6908, 0.5], ["B", "4h", 0.1126, 0.5464, 0.5], ["B", "4h", 0.1385, 0.9678, 0.5], ["B", "4h", 0.2173, 0.8152, 0.5]]}}, "notes_on_the_results": {"notes": ["The formation energy is relative to hcp Y (ferromagnetic in r²SCAN, unlike the real metal; the moments lower it by about 40 meV per atom), antiferromagnetic δ-Mn (lower in r²SCAN than its usual form) and α-rhombohedral B.", "Learned potentials relaxed some other structures of this formula and put them higher, and DFT didn't calculate them. The nearest is in space group I4/mmm, and is estimated to lie about 115 meV per atom higher.", "The relaxed crystal is itself among the listed phases, one from the Materials Project, and the Materials Project or the COD lists a sample in its space group."]}, "run_times": {"relaxation_and_ground_state": ["The learned potential PET-OMat, first guess at the structure, which DFT may not use (24 atoms): 9 s on 4 vCPUs (AMD EPYC).", "r²SCAN single point, 4 runs (24 atoms, spin-polarised): from 28 s (48 k-points) to 7.8 min (360 k-points) on 4 vCPUs, summing to 13 min.", "r²SCAN single point, 18 runs: from 7 s (24 atoms, 210 k-points, light settings) to 78 s (24 atoms, 210 k-points, spin-polarised, light settings) on 16 vCPUs, summing to 8.9 min.", "r²SCAN single point, 5 runs (spin-polarised): from 5 s (24 atoms, 210 k-points, light settings) to 26 s (48 atoms, 240 k-points) on one H100 GPU, summing to 50 s.", "r²SCAN relaxation, with its SCF unconverged (24 atoms, 180 k-points, spin-polarised, 1 step): 9.0 min on 4 vCPUs (Intel Xeon 6975P-C).", "r²SCAN relaxation, 2 runs (24 atoms, spin-polarised): 5.6 min (162 k-points, 10 steps) and 6.4 min (180 k-points, 7 steps) on 16 vCPUs (AMD EPYC).", "r²SCAN relaxation, 2 runs (48 atoms, spin-polarised): 35 s (90 k-points, 7 steps) and 38 s (96 k-points, 6 steps) on one H100 GPU.", "r²SCAN relaxation (24 atoms, 180 k-points, 7 steps): 3.7 min on 4 vCPUs (Intel Xeon 6975P-C).", "r²SCAN single point with band energies (48 atoms, 240 k-points, bands at 159 k-points, spin-polarised): 2.0 min on 16 vCPUs (AMD EPYC).", "Together these used 7.8 vCPU-hours and 2.0 min of an H100."]}}